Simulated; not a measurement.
{"material": "amorphous Al₀.₉Hf₀.₁O₁.₅₅ on GaAs", "family": "amorphous insulators on silicon, germanium and other cubic channels", "design": {"channel": "GaAs", "host": "Al", "guest": "Hf", "share": 0.1, "nitrogen": 0}, "what": "one periodic stack of amorphous Al₀.₉Hf₀.₁O₁.₅₅ and GaAs(001), with two interfaces", "formula": "Al54Ga48Hf6As40O105", "method": "A stack is periodic, with two abrupt interfaces on GaAs(001), and has no native oxide, interlayer, hydrogen or fixed charge. Both of the channel's faces end in Ga. The insulator has just enough extra anions to take the electrons of the faces' cut bonds. The insulator was melted and quenched between the faces by the learned potential PET-MAD, with every mass set to 25 u, under restraints that keep the channel whole, its back bonds free of anions, the anions apart and the film unpolarised. Then r²SCAN relaxed it for up to about eight steps at one k-point, with the channel's inner planes held, and lined up the two sides by the potentials at their atoms. The insulator's edges are medians over 6 cells of the glass alone, which PET-MAD quenched and r²SCAN relaxed. They are from PBE0 with 1/ε∞ of exact exchange, in one snapshot of PET-MAD's zero-point and 300 K vibrations. The channel's edges are HSE06's at r²SCAN's lattice, with the valence edge raised as spin–orbit coupling raises r²SCAN's. The code is our DFT code, but for the channel's lattice and spin–orbit shift and the glass's ε∞, which are VASP's.", "check_against_measurements": {"summary": "This method failed its check, against internal photoemission from one group on 12 channels and photoemission from seven groups on silicon. Between channels, a change in the insulator's conduction edge over the channel's valence edge was 0.68 eV off (root mean square), where 0.5 was allowed and predicting no change gives 0.70. A change of insulator was 0.69 eV off for electrons, against 0.64, and 0.87 for holes, against 0.92. Without silica, both were about twice as far off as predicting no change. Against internal photoemission, the conduction edges of insulators other than silica lay 0.5 eV too low on silicon, on average, and 0.5 eV too high on germanium. Barriers for holes were 0.7 eV too high on average, and Al₂O₃'s and HfO₂'s on silicon 0.9 to 2.3 eV too high. Nine of the alloy channels weren't compared, SiGe among them. The channel's gap, which the barrier for electrons subtracts, is unchecked, as are the density, the permittivity and the bonds.", "properties": {}}, "caveats": ["The potential feels no long-range field, and it sets where the ions near the interface end up, and so the interface's dipole. Melting eight pairs again in r²SCAN moved their mean barriers by up to 0.7 eV, and the standard errors leave that out.", "A stack has a gap if r²SCAN gives it over 0.3 eV at its one k-point. The others are averaged in, and the mean is unsound if they are the majority.", "By our own rule, a cell is partly crystallised if its cations' strongest Bragg peak is over half a perfect crystal's. Glassy ones have 0.15 to 0.4 of it, and some lie between.", "The hybrid's gaps of these glasses can miss those of real films by about 2 eV either way. Silica's is 9.9 eV against a measured 8.9 (Afanas'ev and Stesmans, 2000)."], "against_photoemission": "This very pair wasn't compared. In the check's Al₂O₃ on GaAs, the insulator's conduction edge over the channel's valence edge is 0.12 eV below one group's measured value, and the barrier for holes is 1.19 eV above what follows from that group's gap of the insulator. This design may miss by another amount.", "this_stack": {"electron_barrier_ev": 2.092, "hole_barrier_ev": 3.782, "r2scan_gap_at_one_k_point_ev": 1.779}, "mean_of_all_stacks": {"electron_barrier_ev": 2.441, "hole_barrier_ev": 3.434, "percent_with_a_gap": 100.0}, "partly_crystallised": false, "strongest_bragg_peak_of_the_cations": 0.167, "mean_atom_of_the_channel_faces": {"bonds_to_insulator_anions": 1.938, "bonds_to_insulator_cations": 0.188, "bonds_along_the_face": 0.0, "share_with_under_four_bonds": 0.188}, "largest_force_left_ev_angstrom": 0.128, "quench_ps": 14.1, "structure_from_learned_potential": {"lattice_angstrom": [[11.336, 0.0, 0.0], [0.0, 11.336, 0.0], [0.0, 0.0, 31.628]], "sites_fractional": [["Ga", 0.9744, 0.9845, 0.4491], ["Ga", 0.2546, 0.2745, 0.4513], ["Ga", 0.9795, 0.481, 0.4314], ["Ga", 0.2978, 0.7932, 0.4553], ["Ga", 0.5047, 0.036, 0.4408], ["Ga", 0.794, 0.2796, 0.444], ["Ga", 0.4801, 0.4605, 0.4587], ["Ga", 0.764, 0.7701, 0.4547], ["As", 0.1375, 0.3814, 0.3989], ["As", 0.3625, 0.1413, 0.4008], ["As", 0.1329, 0.8788, 0.4103], ["As", 0.3876, 0.6294, 0.4103], ["As", 0.6272, 0.3761, 0.4058], ["As", 0.8816, 0.1251, 0.4008], ["As", 0.6332, 0.8865, 0.4056], ["As", 0.8687, 0.6401, 0.4033], ["Ga", 0.0066, 0.2516, 0.3571], ["Ga", 0.2487, 0.0007, 0.3594], ["Ga", 0.0076, 0.7559, 0.3602], ["Ga", 0.2619, 0.5155, 0.359], ["Ga", 0.5034, 0.2552, 0.3585], ["Ga", 0.7526, 0.0028, 0.3574], ["Ga", 0.5047, 0.7537, 0.3613], ["Ga", 0.7463, 0.5019, 0.3591], ["As", 0.125, 0.125, 0.3136], ["As", 0.375, 0.375, 0.3136], ["As", 0.125, 0.625, 0.3136], ["As", 0.375, 0.875, 0.3136], ["As", 0.625, 0.125, 0.3136], ["As", 0.875, 0.375, 0.3136], ["As", 0.625, 0.625, 0.3136], ["As", 0.875, 0.875, 0.3136], ["Ga", 0.0, 0.0, 0.2688], ["Ga", 0.25, 0.25, 0.2688], ["Ga", 0.0, 0.5, 0.2688], ["Ga", 0.25, 0.75, 0.2688], ["Ga", 0.5, 0.0, 0.2688], ["Ga", 0.75, 0.25, 0.2688], ["Ga", 0.5, 0.5, 0.2688], ["Ga", 0.75, 0.75, 0.2688], ["As", 0.125, 0.375, 0.224], ["As", 0.375, 0.125, 0.224], ["As", 0.125, 0.875, 0.224], ["As", 0.375, 0.625, 0.224], ["As", 0.625, 0.375, 0.224], ["As", 0.875, 0.125, 0.224], ["As", 0.625, 0.875, 0.224], ["As", 0.875, 0.625, 0.224], ["Ga", 0.0, 0.25, 0.1792], ["Ga", 0.25, 0.0, 0.1792], ["Ga", 0.0, 0.75, 0.1792], ["Ga", 0.25, 0.5, 0.1792], ["Ga", 0.5, 0.25, 0.1792], ["Ga", 0.75, 0.0, 0.1792], ["Ga", 0.5, 0.75, 0.1792], ["Ga", 0.75, 0.5, 0.1792], ["As", 0.125, 0.125, 0.1344], ["As", 0.375, 0.375, 0.1344], ["As", 0.125, 0.625, 0.1344], ["As", 0.375, 0.875, 0.1344], ["As", 0.625, 0.125, 0.1344], ["As", 0.875, 0.375, 0.1344], ["As", 0.625, 0.625, 0.1344], ["As", 0.875, 0.875, 0.1344], ["Ga", 0.9897, 0.0078, 0.089], ["Ga", 0.2527, 0.251, 0.0887], ["Ga", 0.0004, 0.5011, 0.0883], ["Ga", 0.2529, 0.7508, 0.0887], ["Ga", 0.4976, 0.0034, 0.0899], ["Ga", 0.754, 0.2453, 0.0873], ["Ga", 0.5006, 0.5037, 0.0887], ["Ga", 0.7527, 0.7465, 0.0893], ["As", 0.1324, 0.3802, 0.0452], ["As", 0.3844, 0.1327, 0.0399], ["As", 0.1212, 0.8803, 0.0475], ["As", 0.3784, 0.6291, 0.0403], ["As", 0.6358, 0.3857, 0.0447], ["As", 0.8835, 0.1343, 0.0386], ["As", 0.6348, 0.8873, 0.0474], ["As", 0.8766, 0.6262, 0.0418], ["Ga", 0.0214, 0.2758, 0.9907], ["Ga", 0.2099, 0.0402, 0.0102], ["Ga", 0.0055, 0.7555, 0.0003], ["Ga", 0.2387, 0.5101, 0.9961], ["Ga", 0.4896, 0.2988, 0.9997], ["Ga", 0.7638, 0.9949, 0.9968], ["Ga", 0.5182, 0.7589, 0.0055], ["Ga", 0.7924, 0.4697, 0.9962], ["Al", 0.3931, 0.1152, 0.8831], ["O", 0.1987, 0.4577, 0.6187], ["Al", 0.1984, 0.7045, 0.8099], ["Al", 0.5117, 0.8022, 0.8222], ["Al", 0.2027, 0.8514, 0.5529], ["O", 0.5928, 0.6775, 0.8065], ["O", 0.4263, 0.5001, 0.7177], ["O", 0.0762, 0.8019, 0.6746], ["O", 0.4615, 0.8012, 0.6344], ["Al", 0.753, 0.7808, 0.7589], ["O", 0.7205, 0.6523, 0.7293], ["O", 0.077, 0.0475, 0.811], ["Al", 0.4812, 0.7051, 0.5936], ["Al", 0.9353, 0.569, 0.6293], ["O", 0.3764, 0.3521, 0.4736], ["O", 0.4773, 0.4399, 0.8138], ["O", 0.0432, 0.6707, 0.8093], ["O", 0.9145, 0.4599, 0.7634], ["O", 0.2459, 0.2225, 0.5837], ["Al", 0.2999, 0.872, 0.8879], ["O", 0.2444, 0.6911, 0.7555], ["Hf", 0.6391, 0.5132, 0.8114], ["Al", 0.9188, 0.7229, 0.8437], ["O", 0.0509, 0.5882, 0.8927], ["Hf", 0.1546, 0.3317, 0.5489], ["Al", 0.1231, 0.0524, 0.7557], ["O", 0.0895, 0.4218, 0.8246], ["O", 0.5465, 0.1513, 0.8771], ["Al", 0.6003, 0.5619, 0.5225], ["Al", 0.8405, 0.3241, 0.7741], ["Al", 0.0698, 0.2067, 0.8196], ["O", 0.1238, 0.6318, 0.9882], ["O", 0.1189, 0.4297, 0.7143], ["O", 0.6764, 0.4736, 0.8732], ["O", 0.9818, 0.0532, 0.5016], ["O", 0.7316, 0.0925, 0.715], ["O", 0.5502, 0.1114, 0.79], ["Al", 0.9855, 0.5239, 0.8072], ["O", 0.8693, 0.2928, 0.7205], ["Hf", 0.377, 0.1454, 0.6938], ["Al", 0.8165, 0.5446, 0.8927], ["Al", 0.3988, 0.0501, 0.7883], ["Al", 0.2017, 0.3212, 0.7411], ["O", 0.4706, 0.0848, 0.5751], ["Al", 0.3193, 0.4479, 0.8249], ["O", 0.9317, 0.563, 0.6861], ["O", 0.6185, 0.5365, 0.6622], ["O", 0.9351, 0.929, 0.6407], ["Al", 0.1011, 0.9466, 0.8522], ["Al", 0.1883, 0.7901, 0.714], ["Al", 0.5856, 0.1496, 0.6029], ["O", 0.7264, 0.5261, 0.9455], ["O", 0.8087, 0.8307, 0.562], ["O", 0.2403, 0.2639, 0.6878], ["O", 0.056, 0.6515, 0.6106], ["Al", 0.6422, 0.1853, 0.9211], ["Al", 0.217, 0.6138, 0.6218], ["Al", 0.619, 0.068, 0.6768], ["O", 0.5341, 0.1316, 0.4915], ["O", 0.1134, 0.3114, 0.9426], ["O", 0.618, 0.454, 0.7515], ["Al", 0.8722, 0.1543, 0.6973], ["O", 0.9042, 0.409, 0.8884], ["Al", 0.5815, 0.5723, 0.7134], ["O", 0.9215, 0.2534, 0.8145], ["O", 0.862, 0.0552, 0.5639], ["Al", 0.901, 0.1676, 0.528], ["O", 0.2115, 0.8386, 0.8389], ["Al", 0.9017, 0.3105, 0.6131], ["O", 0.1873, 0.9996, 0.896], ["Hf", 0.4835, 0.9692, 0.5255], ["O", 0.6461, 0.0557, 0.9528], ["Al", 0.1666, 0.1617, 0.9198], ["O", 0.0019, 0.3624, 0.652], ["Al", 0.4711, 0.8602, 0.7291], ["Al", 0.3164, 0.0886, 0.5877], ["Al", 0.3496, 0.6305, 0.7171], ["O", 0.9854, 0.0626, 0.715], ["O", 0.488, 0.7067, 0.7216], ["O", 0.3234, 0.2095, 0.9198], ["O", 0.4555, 0.2526, 0.7315], ["O", 0.524, 0.8061, 0.5536], ["O", 0.9714, 0.2787, 0.5629], ["O", 0.5282, 0.1779, 0.6538], ["O", 0.159, 0.2473, 0.4965], ["O", 0.5071, 0.0046, 0.7072], ["O", 0.8817, 0.3493, 0.9782], ["Al", 0.7038, 0.5559, 0.6195], ["O", 0.9003, 0.3854, 0.4648], ["Al", 0.6632, 0.0332, 0.7629], ["O", 0.6882, 0.6822, 0.5003], ["O", 0.8391, 0.7011, 0.8945], ["O", 0.2634, 0.738, 0.9168], ["O", 0.8189, 0.8066, 0.8087], ["O", 0.6409, 0.8833, 0.7529], ["O", 0.6092, 0.8983, 0.8481], ["O", 0.4039, 0.9179, 0.4702], ["Al", 0.5985, 0.4628, 0.9213], ["O", 0.5559, 0.7825, 0.9509], ["O", 0.6452, 0.9327, 0.5067], ["O", 0.1179, 0.1123, 0.972], ["O", 0.3169, 0.0327, 0.6401], ["Al", 0.8358, 0.3027, 0.8581], ["O", 0.7187, 0.3138, 0.8118], ["O", 0.8855, 0.8631, 0.4783], ["O", 0.848, 0.876, 0.9733], ["O", 0.0476, 0.8673, 0.5611], ["O", 0.2902, 0.5994, 0.8381], ["O", 0.3236, 0.862, 0.7011], ["O", 0.1049, 0.8994, 0.7421], ["O", 0.2902, 0.0727, 0.7463], ["O", 0.9713, 0.8667, 0.8658], ["O", 0.752, 0.1976, 0.8823], ["Hf", 0.5889, 0.9133, 0.9132], ["O", 0.8319, 0.4574, 0.6083], ["Al", 0.963, 0.4259, 0.7095], ["O", 0.3428, 0.6316, 0.5841], ["O", 0.6088, 0.413, 0.5041], ["Al", 0.3102, 0.5991, 0.5297], ["Al", 0.6269, 0.2534, 0.5159], ["Al", 0.3321, 0.8745, 0.645], ["Al", 0.6488, 0.1667, 0.8325], ["Al", 0.3606, 0.6355, 0.8898], ["O", 0.8481, 0.5698, 0.8317], ["O", 0.7714, 0.928, 0.8969], ["Al", 0.3359, 0.3847, 0.9239], ["O", 0.8091, 0.6696, 0.6347], ["O", 0.4301, 0.7674, 0.8683], ["O", 0.2158, 0.8177, 0.6094], ["O", 0.3693, 0.3881, 0.9791], ["O", 0.4534, 0.5136, 0.9094], ["O", 0.7738, 0.2144, 0.4984], ["O", 0.4513, 0.5792, 0.5056], ["Hf", 0.0962, 0.417, 0.8903], ["Al", 0.1577, 0.3755, 0.6613], ["O", 0.2058, 0.4885, 0.5292], ["O", 0.6508, 0.2484, 0.5703], ["O", 0.6803, 0.0318, 0.6272], ["O", 0.3014, 0.385, 0.7749], ["O", 0.8638, 0.8142, 0.7176], ["Al", 0.8348, 0.0263, 0.616], ["O", 0.0278, 0.7841, 0.943], ["O", 0.0914, 0.219, 0.8736], ["Al", 0.9125, 0.9194, 0.5346], ["O", 0.2534, 0.7459, 0.513], ["Al", 0.8284, 0.6797, 0.6906], ["O", 0.1152, 0.2164, 0.7655], ["Al", 0.6774, 0.8076, 0.537], ["Al", 0.7661, 0.9237, 0.8413], ["Al", 0.4607, 0.3909, 0.7556], ["O", 0.4177, 0.9714, 0.9062], ["Al", 0.0483, 0.8176, 0.6183], ["O", 0.2341, 0.5126, 0.9334], ["Al", 0.9833, 0.9074, 0.7002], ["O", 0.2775, 0.3818, 0.8716], ["O", 0.8612, 0.1745, 0.6409], ["Al", 0.1297, 0.6641, 0.9326], ["O", 0.2546, 0.6533, 0.6744], ["O", 0.3357, 0.0982, 0.8337], ["Al", 0.8913, 0.8371, 0.9199], ["O", 0.5803, 0.3142, 0.9434], ["O", 0.7535, 0.0548, 0.8097], ["O", 0.2939, 0.9746, 0.5495], ["O", 0.6059, 0.6006, 0.578], ["O", 0.4302, 0.8908, 0.7841]]}, "structure_after_r2scan": {"lattice_angstrom": [[11.336, 0.0, 0.0], [0.0, 11.336, 0.0], [0.0, 0.0, 31.628]], "sites_fractional": [["Ga", 0.9725, 0.9746, 0.4492], ["Ga", 0.2463, 0.2721, 0.4515], ["Ga", 0.9684, 0.4839, 0.4329], ["Ga", 0.2897, 0.78, 0.4547], ["Ga", 0.4964, 0.0263, 0.4399], ["Ga", 0.7932, 0.2743, 0.4475], ["Ga", 0.4656, 0.4665, 0.4501], ["Ga", 0.7372, 0.7812, 0.4601], ["As", 0.1279, 0.3821, 0.4005], ["As", 0.3577, 0.1387, 0.4015], ["As", 0.1295, 0.8721, 0.4099], ["As", 0.3786, 0.6286, 0.4067], ["As", 0.6282, 0.3743, 0.4076], ["As", 0.8799, 0.1215, 0.4022], ["As", 0.6265, 0.8852, 0.4035], ["As", 0.8578, 0.6434, 0.4057], ["Ga", 0.0036, 0.2495, 0.3577], ["Ga", 0.2468, 0.9979, 0.3596], ["Ga", 0.0011, 0.7492, 0.3609], ["Ga", 0.2542, 0.5081, 0.3581], ["Ga", 0.502, 0.2534, 0.3597], ["Ga", 0.7523, 0.0024, 0.3572], ["Ga", 0.5028, 0.7521, 0.3596], ["Ga", 0.7473, 0.5015, 0.36], ["As", 0.125, 0.125, 0.3136], ["As", 0.375, 0.375, 0.3136], ["As", 0.125, 0.625, 0.3136], ["As", 0.375, 0.875, 0.3136], ["As", 0.625, 0.125, 0.3136], ["As", 0.875, 0.375, 0.3136], ["As", 0.625, 0.625, 0.3136], ["As", 0.875, 0.875, 0.3136], ["Ga", 0.0, 0.0, 0.2688], ["Ga", 0.25, 0.25, 0.2688], ["Ga", 0.0, 0.5, 0.2688], ["Ga", 0.25, 0.75, 0.2688], ["Ga", 0.5, 0.0, 0.2688], ["Ga", 0.75, 0.25, 0.2688], ["Ga", 0.5, 0.5, 0.2688], ["Ga", 0.75, 0.75, 0.2688], ["As", 0.125, 0.375, 0.224], ["As", 0.375, 0.125, 0.224], ["As", 0.125, 0.875, 0.224], ["As", 0.375, 0.625, 0.224], ["As", 0.625, 0.375, 0.224], ["As", 0.875, 0.125, 0.224], ["As", 0.625, 0.875, 0.224], ["As", 0.875, 0.625, 0.224], ["Ga", 0.0, 0.25, 0.1792], ["Ga", 0.25, 0.0, 0.1792], ["Ga", 0.0, 0.75, 0.1792], ["Ga", 0.25, 0.5, 0.1792], ["Ga", 0.5, 0.25, 0.1792], ["Ga", 0.75, 0.0, 0.1792], ["Ga", 0.5, 0.75, 0.1792], ["Ga", 0.75, 0.5, 0.1792], ["As", 0.125, 0.125, 0.1344], ["As", 0.375, 0.375, 0.1344], ["As", 0.125, 0.625, 0.1344], ["As", 0.375, 0.875, 0.1344], ["As", 0.625, 0.125, 0.1344], ["As", 0.875, 0.375, 0.1344], ["As", 0.625, 0.625, 0.1344], ["As", 0.875, 0.875, 0.1344], ["Ga", 0.9949, 0.0023, 0.0878], ["Ga", 0.2533, 0.2471, 0.0895], ["Ga", 0.9981, 0.5008, 0.0884], ["Ga", 0.2549, 0.7444, 0.0896], ["Ga", 0.4996, 0.0004, 0.0903], ["Ga", 0.7547, 0.2427, 0.087], ["Ga", 0.5007, 0.5012, 0.0893], ["Ga", 0.7528, 0.7465, 0.0897], ["As", 0.1226, 0.3665, 0.0475], ["As", 0.3824, 0.1241, 0.0417], ["As", 0.1205, 0.8644, 0.048], ["As", 0.3712, 0.6144, 0.0407], ["As", 0.6284, 0.377, 0.0451], ["As", 0.8747, 0.1209, 0.0364], ["As", 0.6285, 0.8777, 0.0469], ["As", 0.871, 0.6244, 0.0425], ["Ga", 0.9949, 0.2706, 0.9952], ["Ga", 0.2226, 0.0136, 0.0104], ["Ga", 0.0082, 0.7398, 0.9993], ["Ga", 0.229, 0.4856, 0.9976], ["Ga", 0.4837, 0.282, 0.0007], ["Ga", 0.7548, 0.9736, 0.994], ["Ga", 0.5116, 0.7427, 0.0069], ["Ga", 0.7732, 0.474, 0.9981], ["Al", 0.3707, 0.082, 0.8828], ["O", 0.1969, 0.4133, 0.6156], ["Al", 0.1823, 0.6664, 0.8086], ["Al", 0.4965, 0.7708, 0.821], ["Al", 0.1995, 0.8196, 0.5521], ["O", 0.5717, 0.6402, 0.8086], ["O", 0.4151, 0.4655, 0.7183], ["O", 0.073, 0.7688, 0.6749], ["O", 0.4544, 0.768, 0.636], ["Al", 0.7433, 0.7507, 0.7576], ["O", 0.7082, 0.6206, 0.7299], ["O", 0.0619, 0.0172, 0.8103], ["Al", 0.4755, 0.6752, 0.5945], ["Al", 0.9323, 0.5199, 0.6322], ["O", 0.3761, 0.3487, 0.4674], ["O", 0.4656, 0.4008, 0.8141], ["O", 0.0279, 0.63, 0.8103], ["O", 0.9005, 0.4218, 0.766], ["O", 0.2454, 0.1873, 0.5816], ["Al", 0.2817, 0.8361, 0.8867], ["O", 0.2279, 0.6553, 0.7539], ["Hf", 0.6279, 0.4799, 0.8116], ["Al", 0.9023, 0.6878, 0.8435], ["O", 0.0323, 0.5459, 0.8932], ["Hf", 0.1526, 0.3068, 0.5517], ["Al", 0.1044, 0.0223, 0.7548], ["O", 0.0688, 0.3746, 0.827], ["O", 0.5245, 0.1207, 0.8767], ["Al", 0.6033, 0.5263, 0.5221], ["Al", 0.8265, 0.2846, 0.7744], ["Al", 0.057, 0.1795, 0.8197], ["O", 0.1223, 0.6133, 0.989], ["O", 0.1061, 0.3911, 0.7137], ["O", 0.6574, 0.4412, 0.874], ["O", 0.9891, 0.032, 0.5033], ["O", 0.7201, 0.0548, 0.715], ["O", 0.533, 0.0774, 0.7893], ["Al", 0.9697, 0.4834, 0.8104], ["O", 0.8618, 0.257, 0.7211], ["Hf", 0.3687, 0.1117, 0.6923], ["Al", 0.7993, 0.5108, 0.8935], ["Al", 0.3812, 0.0178, 0.7874], ["Al", 0.1918, 0.2833, 0.7398], ["O", 0.4717, 0.0514, 0.574], ["Al", 0.3085, 0.409, 0.8251], ["O", 0.918, 0.5291, 0.6893], ["O", 0.6087, 0.5126, 0.662], ["O", 0.9257, 0.8796, 0.6384], ["Al", 0.0852, 0.9117, 0.8497], ["Al", 0.1758, 0.7642, 0.7165], ["Al", 0.5888, 0.11, 0.6033], ["O", 0.7032, 0.5063, 0.9456], ["O", 0.7963, 0.8171, 0.5662], ["O", 0.2289, 0.229, 0.686], ["O", 0.0514, 0.6089, 0.612], ["Al", 0.6197, 0.1568, 0.9201], ["Al", 0.2138, 0.5696, 0.6191], ["Al", 0.6118, 0.024, 0.6762], ["O", 0.5419, 0.0989, 0.493], ["O", 0.0781, 0.2581, 0.9454], ["O", 0.6065, 0.4212, 0.7518], ["Al", 0.8574, 0.1215, 0.6944], ["O", 0.8823, 0.3704, 0.8888], ["Al", 0.569, 0.5393, 0.7138], ["O", 0.9046, 0.2123, 0.815], ["O", 0.8622, 0.0228, 0.5646], ["Al", 0.9018, 0.1399, 0.5307], ["O", 0.194, 0.801, 0.837], ["Al", 0.8846, 0.28, 0.6123], ["O", 0.1729, 0.9617, 0.893], ["Hf", 0.4828, 0.9383, 0.5237], ["O", 0.6294, 0.028, 0.9519], ["Al", 0.1481, 0.1201, 0.9211], ["O", 0.9903, 0.3528, 0.6476], ["Al", 0.4588, 0.8251, 0.7291], ["Al", 0.317, 0.0547, 0.5865], ["Al", 0.3364, 0.5949, 0.7155], ["O", 0.9731, 0.0287, 0.7115], ["O", 0.4744, 0.6719, 0.7224], ["O", 0.3043, 0.1783, 0.9203], ["O", 0.4435, 0.2203, 0.7301], ["O", 0.5194, 0.7823, 0.5561], ["O", 0.9689, 0.2514, 0.5641], ["O", 0.5256, 0.1369, 0.6532], ["O", 0.1603, 0.2312, 0.4971], ["O", 0.4961, 0.9681, 0.707], ["O", 0.888, 0.3797, 0.9801], ["Al", 0.6974, 0.5259, 0.6195], ["O", 0.8959, 0.3835, 0.4665], ["Al", 0.6469, 0.9999, 0.7624], ["O", 0.6915, 0.6503, 0.5025], ["O", 0.8254, 0.6676, 0.8946], ["O", 0.2471, 0.6956, 0.9141], ["O", 0.8024, 0.7713, 0.8085], ["O", 0.6265, 0.8485, 0.7536], ["O", 0.5926, 0.8669, 0.8475], ["O", 0.4, 0.9007, 0.4687], ["Al", 0.579, 0.4371, 0.9217], ["O", 0.5462, 0.7585, 0.9518], ["O", 0.645, 0.8787, 0.5021], ["O", 0.1268, 0.0488, 0.9699], ["O", 0.3119, 0.9973, 0.6387], ["Al", 0.8183, 0.2633, 0.8577], ["O", 0.7029, 0.278, 0.8118], ["O", 0.8805, 0.8511, 0.4786], ["O", 0.8467, 0.8597, 0.972], ["O", 0.0426, 0.829, 0.5591], ["O", 0.2778, 0.5626, 0.8355], ["O", 0.3116, 0.8256, 0.7008], ["O", 0.0884, 0.8685, 0.7431], ["O", 0.2764, 0.041, 0.7443], ["O", 0.9556, 0.8326, 0.8645], ["O", 0.7313, 0.1616, 0.8821], ["Hf", 0.5731, 0.8863, 0.9125], ["O", 0.8162, 0.4249, 0.6076], ["Al", 0.95, 0.393, 0.7125], ["O", 0.3404, 0.5994, 0.5825], ["O", 0.6201, 0.3785, 0.51], ["Al", 0.3119, 0.5706, 0.5275], ["Al", 0.6348, 0.2245, 0.5183], ["Al", 0.3229, 0.8394, 0.6449], ["Al", 0.6295, 0.1319, 0.8322], ["Al", 0.3491, 0.6049, 0.8854], ["O", 0.8304, 0.5343, 0.8326], ["O", 0.7553, 0.8935, 0.8965], ["Al", 0.3194, 0.3529, 0.9249], ["O", 0.807, 0.6342, 0.6346], ["O", 0.4125, 0.7383, 0.8666], ["O", 0.2092, 0.7853, 0.6081], ["O", 0.36, 0.3654, 0.9799], ["O", 0.4326, 0.4853, 0.9094], ["O", 0.7803, 0.1888, 0.4985], ["O", 0.4558, 0.5554, 0.5037], ["Hf", 0.0754, 0.3729, 0.8936], ["Al", 0.1461, 0.343, 0.6604], ["O", 0.206, 0.4622, 0.5295], ["O", 0.6622, 0.2042, 0.5717], ["O", 0.6733, 0.9821, 0.6268], ["O", 0.288, 0.3477, 0.775], ["O", 0.8519, 0.7817, 0.7163], ["Al", 0.8112, 0.9334, 0.6059], ["O", 0.0144, 0.7481, 0.9411], ["O", 0.0783, 0.182, 0.8743], ["Al", 0.9179, 0.898, 0.5326], ["O", 0.2532, 0.7184, 0.5111], ["Al", 0.8158, 0.6449, 0.6904], ["O", 0.1002, 0.1839, 0.7647], ["Al", 0.6701, 0.7655, 0.5404], ["Al", 0.7496, 0.8901, 0.8409], ["Al", 0.4499, 0.3564, 0.756], ["O", 0.3989, 0.9383, 0.9059], ["Al", 0.0449, 0.7743, 0.6184], ["O", 0.2023, 0.4625, 0.9376], ["Al", 0.972, 0.8732, 0.6978], ["O", 0.2608, 0.3519, 0.8727], ["O", 0.8417, 0.1582, 0.6418], ["Al", 0.1137, 0.6244, 0.932], ["O", 0.2513, 0.607, 0.6706], ["O", 0.3184, 0.0681, 0.8325], ["Al", 0.8785, 0.8055, 0.919], ["O", 0.5653, 0.2876, 0.9438], ["O", 0.7354, 0.021, 0.8097], ["O", 0.2954, 0.9401, 0.5481], ["O", 0.6035, 0.5787, 0.5776], ["O", 0.414, 0.8586, 0.7833]]}, "definitions": "The barrier for holes is the channel's valence edge less the insulator's, and that for electrons is the insulator's conduction edge less the channel's. By our own rule, the glass's valence edge passes over one filled level for every 20 anions, which in oxides usually puts it 0.2 to 0.7 eV under the highest, and with nitrogen can put it further. Its conduction edge passes over up to as many empty levels that are spread over fewer than ten atoms.", "run_times": ["r²SCAN and HSE06 on the channel's crystal in our DFT code (8 atoms): 46 s on 16 vCPUs (Intel Xeon).", "melt, quench and vibrations of the glass with PET-MAD, 6 runs (120 atoms): 1,011 to 3,952 s each on 4 vCPUs (AMD EPYC, Intel Xeon).", "r²SCAN relaxation of the glass in our DFT code, 6 runs (120 atoms): 106 to 282 s each on 16 vCPUs (AMD EPYC, Intel Xeon).", "levels of the glass in our DFT code, once with HSE06 and twice with dielectric-dependent PBE0, 6 runs (120 atoms): 231 to 403 s each on 16 vCPUs (AMD EPYC, Intel Xeon).", "melt and quench of the insulator on the channel with PET-MAD, 10 runs (253 atoms): 1,034 to 4,592 s each on 16 vCPUs (AMD EPYC).", "r²SCAN relaxation of the stack in our DFT code, 10 runs (253 atoms): 225 to 399 s each on 16 vCPUs (AMD EPYC, Intel Xeon)."]}